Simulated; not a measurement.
{"property": "capture of carriers at a defect's level", "host": "diamond", "formula": "C", "space_group": "Fd-3m", "defect": "Ru on a site of C", "symbol": "Ru_C", "level": "(0/-1)", "series": ["Capture at the levels of Ru_C in diamond", "Capture at the (0/-1) level of Ru_C in diamond, alone and with a neighbouring defect", "Capture at the (0/-1) level of defects on a site of C in diamond", "Capture at the (0/-1) level of Ru on a group-IV site, in several hosts"], "method": "Every value is calculated by DFT, and not measured, in our plane-wave PAW DFT code. Each is under its method's name: the screened hybrid HSE06; DD-r²SCAN, which is r²SCAN with a share of 1/ε∞ = 0.173 of unscreened exact exchange; the middle-range hybrid HISS; or plain r²SCAN, whose gap is too narrow. The cell has 216 sites, on r²SCAN's lattice, with a shifted 2×2×2 k-mesh and smooth cutoffs centred on 390 eV (HSE06 and HISS) and 450 eV (DD-r²SCAN and r²SCAN). Each charge's start came from a search of many sites, shapes and spins in r²SCAN and HSE06. HSE06 relaxed those starts. To find two states that a downhill path joins, one charge's structure is then given the other charge and relaxed. Each method relaxed both states at those spins, and followed each along the line through the minima, with closed shells kept unpolarised. Lower electronic states were searched for at both minima's structures, and not at the other points. The points take a looser SCF tolerance than the default, which moved a test's energy by under 0.2 meV. Where the carrier leaves its orbital on the defect, the difference of the two curves is extended as a straight line. Levels have Kumagai and Oba's correction (Phys. Rev. B 89, 195205), and count from that method's own band edges. Cross-sections follow Alkauskas, Yan and Van de Walle (Phys. Rev. B 90, 075202), on each method's anharmonic curves. All take HSE06's electron–phonon coupling with the bands within 26 meV of the edge, uncorrected for the cell's charge, and a point charge's Sommerfeld factor at HSE06's harmonic mean mass. That analysis is by our own code. There is no spin–orbit coupling, dispersion term, vibrational entropy or narrowing of the gap by vibrations.", "lab_check": {"result": "This kind missed most of the marks that were set before it was compared with measurements. Only its levels passed. The figures are HSE06's, mostly for Si, Ge and GaN, and no gate oxide or silicon nitride was checked.", "levels": "Passed in HSE06 and DD-r²SCAN, and missed in the other two. 55 of 57 were found, and missed by 0.13 eV on average (10% of the gap), and by up to 0.67. DD-r²SCAN's missed by 0.13, HISS's by 0.18 and r²SCAN's by 0.28. Differences within a host missed by 0.14 eV, which is 90% of their mean size, though those over 0.2 eV had the right sign in 93% of pairs. The only three in oxides (Ga₂O₃ and ZnO) were all about 0.4 eV too shallow (34 to 71% of their depth). HSE06's gaps of GaN and AlN are 8% too narrow, and the other hybrids' 5 to 16% too wide. Oxides' gaps may be further off.", "relaxation_energies": "Missed. 20 were too large by 0.17 eV on average (53% of the measured mean), as an offset and not a factor, and the other hybrids' were larger still. In GaN about 0.07 eV of that comes from how the measured ones are defined. Changes within a host were good to 28%, and those over 0.1 eV had the right sign in 96% of pairs. Ten phonon energies were 37% too low, largely as they leave out the ions beyond the cell.", "light": "Missed. All 16 energies were too low, by 0.45 eV on average (17%; DD-r²SCAN's missed by 12% and HISS's by 11%) and by up to 1.3 in ZnO, though changes over 0.2 eV within a host all had the right sign. Ten widths in GaN were within 11% on average, but their order was unreliable.", "cross_sections": "Missed badly. 30 of 44 got a value. The 16 that release under three times their relaxation energy were off by a median factor of 10, and by up to 10⁵. The other 14 were off by a median factor of about 6,000, and by up to 10¹⁰ or more, nearly all too low, as were all 7 at attractive centres.", "barriers": "Missed. The cross-sections' own had a value for only 11, which missed by 0.02 eV on average, or as much as their size. Of the 16 classical barriers on the curves, 8 were under 0.1 eV, and the rest were 0.12 to 2.3 eV. So a high barrier or a small cross-section here doesn't show that the real capture is slow."}, "known_error": "A random sample, of 69 levels of 25 defects, was repeated in HSE06 in a cell about twice as large, at one k-point. In gaps over 2 eV the levels moved by 0.3% of the gap on average, the relaxation energies by 1.5% of their mean and the barriers by 5% of theirs. In narrower gaps those were 1.3%, 7% and 27%, the last mostly in a few cases. Cross-sections typically moved under twofold, but at worst by over 10⁵ (in Ge). By the later, fuller set of those repeats, about one in nine distances between the minima, and one in seven Huang–Rhys factors, moved by 10% or more. Searching 26 crossings in all coordinates changed their barriers by about 20% of their mean, and lowered 5 by over 0.1 eV. In a small cell, VASP's HSE06 repeated 172 sums of the two relaxation energies to 0.3% of their mean in the wider gaps, and to 0.5% in the narrower. In one more it ended in another electronic state, and was 55% higher. A barrier that rests on an extended curve is rough. Searching 47 defects again, with three times the random moves, found a state that was over 0.1 eV lower at 5 of their 154 stable charges (3%), all in oxides.", "definitions": "Q is the mass-weighted distance along the straight line from the higher charge's minimum (x = 0) to the lower's (x = 1). A charge's relaxation energy is its energy at the other's structure above its own minimum. Its phonon energy is from the cell's curvature along Q about that minimum, and its Huang–Rhys factor counts the phonons in its relaxation. A barrier on the curves is the least classical energy at which the two states meet, with the carrier at its band's edge. Tunnelling or a crossing off the line can make a real activation energy far lower, and a repulsive centre's field adds to it. Marcus's is (released − λ)²/4λ, for the mean relaxation energy λ, where the two are within twofold. A capture is inverted if it releases more than the final charge's relaxation energy. Light's energies are vertical ones, between the level and that band's edge. They're given where they lie in the gap and both charges keep the carrier on the defect, and don't show that it glows. A width is at half height, for a Gaussian. It takes one vibration along the line for all those in the cell, and so is narrower than they would give wherever soft and stiff ones both take part. A cross-section is for direct capture by many phonons alone, into one final structure, and is the coefficient over √(3kT/m), with the density-of-states mass. It leaves out capture through excited or hydrogen-like states, other vibrations, Auger capture and light, so a real one can be far larger. The carrier is taken to be in its band, though many oxides trap holes by themselves. A host's atom between the sites, with an empty site beside it, has sometimes just swung aside by about 1 Å, with its bonds whole. A small v is a vacancy.", "notes_with_values_in_HSE06_unless_they_name_another_method": ["Some of these results are doubtful; see the notes after them."], "band_gap_eV": {"HSE06": 5.29, "DD-r²SCAN": 5.59, "HISS": 6.02, "r²SCAN": 4.36}, "level_above_valence_band_eV": {"HSE06": 4.91, "DD-r²SCAN": 5.07, "HISS": 5.35, "r²SCAN": 4.39}, "distance_between_the_minima_u½Å": {"HSE06": 1.59, "DD-r²SCAN": 1.56, "HISS": 1.6, "r²SCAN": 1.45}, "longest_move_of_an_atom_Å": {"HSE06": 0.15, "DD-r²SCAN": 0.15, "HISS": 0.15, "r²SCAN": 0.14}, "states": [{"charge": 0, "net_spin_μB": 0, "structure_in_HSE06": "One Ru lies on a 4-fold site of C, with 12 C at 1.81 to 2.58 Å. Only an atom's twelve nearest neighbours are counted, and others may be as near as the last.", "relaxation_energy_eV": {"HSE06": 0.35, "DD-r²SCAN": 0.36, "HISS": 0.38, "r²SCAN": 0.3}, "phonon_energy_meV": {"HSE06": 35, "DD-r²SCAN": 36, "HISS": 37, "r²SCAN": 36}, "Huang_Rhys_factor": {"HSE06": 10.0, "DD-r²SCAN": 10.0, "HISS": 10.0, "r²SCAN": 8.5}}, {"charge": -1, "net_spin_μB": 1, "structure_in_HSE06": "One Ru lies on a 4-fold site of C, with 12 C at 1.82 to 2.57 Å. Only an atom's twelve nearest neighbours are counted, and others may be as near as the last.", "relaxation_energy_eV": {"HSE06": 0.28, "DD-r²SCAN": 0.29, "HISS": 0.32, "r²SCAN": 0.16}, "phonon_energy_meV": {"HSE06": 31, "DD-r²SCAN": 32, "HISS": 33, "r²SCAN": 30}, "Huang_Rhys_factor": {"HSE06": 8.9, "DD-r²SCAN": 8.9, "HISS": 9.8, "r²SCAN": 5.2}}], "electron_capture": {"reaction": "Ru_C(0) + e⁻ → Ru_C(-1)", "centre": "neutral", "energy_released_eV": {"HSE06": 0.39, "DD-r²SCAN": 0.52, "HISS": 0.67, "r²SCAN": -0.03}, "barrier_rests_on_an_extended_curve_in": "HSE06, DD-r²SCAN and HISS", "barrier_on_the_curves_eV": {"HSE06": 0.02, "DD-r²SCAN": 0.07, "r²SCAN": 0.08}, "Marcus's_barrier_eV": {"HSE06": 0.0, "DD-r²SCAN": 0.03, "HISS": 0.07, "r²SCAN": 0.08}, "emitted_light_eV": {"HSE06": 0.11, "DD-r²SCAN": 0.23, "HISS": 0.35}, "its_width_at_0_K_eV": {"HISS": 0.22}, "absorbed_light_that_frees_the_carrier_eV": {"HSE06": 0.74, "DD-r²SCAN": 0.88, "HISS": 1.06, "r²SCAN": 0.27}, "direct_multiphonon_cross_section_at_300_K_cm²": {"HSE06": 7.2e-15, "DD-r²SCAN": 2.1e-15, "HISS": 4.3e-16, "r²SCAN": 8e-17}, "its_range_among_the_hybrids_in_decades": 1.2, "in_HSE06": {"coupling_eV_per_u½Å": 0.038, "coupling_taken_at": "Ru_C(-1)", "Sommerfeld_factor_at_300_K": 1.0, "coefficient_at_300_K_cm³_per_s": 1.2e-07, "cross_section_cm²": {"150 K": 9.5e-15, "450 K": 6e-15}, "its_activation_energy_near_300_K_eV": -0.01}}, "hole_capture": {"reaction": "Ru_C(-1) + h⁺ → Ru_C(0)", "centre": "attractive", "energy_released_eV": {"HSE06": 4.91, "DD-r²SCAN": 5.07, "HISS": 5.35, "r²SCAN": 4.39}, "barrier_on_the_curves_eV": {"HSE06": "over 2.5", "DD-r²SCAN": "over 2.5", "HISS": "over 2.5", "r²SCAN": "over 2.5"}, "Marcus's_barrier_eV": {"HSE06": "over 2.5", "DD-r²SCAN": "over 2.5", "HISS": "over 2.5", "r²SCAN": "over 2.5"}, "emitted_light_eV": {"HSE06": 4.56, "DD-r²SCAN": 4.71, "HISS": 4.96, "r²SCAN": 4.09}, "its_width_at_0_K_eV": {"HSE06": 0.26, "DD-r²SCAN": 0.27, "HISS": 0.28, "r²SCAN": 0.25}, "absorbed_light_that_frees_the_carrier_eV": {"HSE06": 5.18, "DD-r²SCAN": 5.35, "HISS": 5.67}, "doubts_on_the_cross_section": "In HSE06 the capture releases over three times its relaxation energy, where one vibration gives far too little, and other routes usually take over. An attractive centre often captures much faster through its hydrogen-like states.", "direct_multiphonon_cross_section_at_300_K_cm²": {"HSE06": "under 1e-24", "DD-r²SCAN": "under 1e-24", "HISS": "under 1e-24", "r²SCAN": "under 1e-24"}, "in_HSE06": {"coupling_eV_per_u½Å": 0.015, "coupling_taken_at": "Ru_C(0)", "Sommerfeld_factor_at_300_K": 16.0}}, "agreement_between_methods": {"the_level_lies": {"in the gap's upper half": "HSE06, DD-r²SCAN and HISS", "outside the gap": "r²SCAN"}, "the_lower_barrier_on_the_curves_is": {"the electron's": "HSE06, DD-r²SCAN, HISS and r²SCAN"}, "the_electron's_capture_is": {"inverted": "HSE06, DD-r²SCAN and HISS", "not inverted": "r²SCAN"}, "the_hole's_capture_is": {"inverted": "HSE06, DD-r²SCAN, HISS and r²SCAN"}, "range_of_λ_among_the_hybrids_as_percent_of_its_mean": 12}, "atoms_in_HSE06": {"orbital_that_takes_the_carrier": "By Löwdin's projections at x = 0.5 and one k-point, which can make like atoms differ, it has 32% on Ru1 (mostly d) and 25% on C1 (mostly p), and 5% on the half of the atoms that is furthest from the defect.", "bonds_and_near_distances_that_change_most_Å_from_0_to_-1": ["C8–Ru1 2.579 → 2.696", "C9–Ru1 2.579 → 2.696", "C10–Ru1 2.579 → 2.696", "C7–Ru1 2.579 → 2.479", "C6–Ru1 2.579 → 2.479", "C5–Ru1 2.579 → 2.479"], "columns": "atom | place at x = 0, in Å from the defect's middle | move to x = 1, in Å | moments at x = 0 and 1, in μB", "nearest_atoms": ["Ru1 | 0.00 0.00 0.00 | -0.08 0.08 -0.08 | 0.00 0.34", "C1 | -1.04 1.04 -1.04 | -0.09 0.09 -0.09 | 0.00 0.16", "C2 | 1.04 1.04 1.04 | -0.01 -0.04 -0.01 | 0.00 0.02", "C3 | 1.04 -1.04 -1.04 | -0.01 0.01 0.04 | 0.00 0.02", "C4 | -1.04 -1.04 1.04 | 0.04 0.01 -0.01 | 0.00 0.02", "C5 | -1.82 1.82 -0.02 | -0.01 0.01 0.00 | 0.00 0.02", "C6 | -1.82 0.02 -1.82 | -0.01 0.00 -0.01 | 0.00 0.02", "C7 | -0.02 1.82 -1.82 | 0.00 0.01 -0.01 | 0.00 0.02", "C8 | 1.82 0.02 1.82 | 0.00 -0.01 0.00 | 0.00 0.02", "C9 | 1.82 -1.82 -0.02 | 0.00 0.00 0.01 | 0.00 0.02", "C10 | -0.02 -1.82 1.82 | 0.01 0.00 0.00 | 0.00 0.02"]}, "curves_in_HSE06": {"columns": "x | Q in u½Å | the cell's energy in eV above its own minimum, of Ru_C(0) | of Ru_C(-1). Brackets mark a point that the curve leaves out, as one charge's electrons are changing their state there or before it, and a dash one that wasn't obtained.", "points": ["-2.50 | -3.96 | 2.586 | –", "-1.85 | -2.93 | 1.402 | –", "-1.23 | -1.96 | 0.612 | –", "-0.62 | -0.98 | 0.150 | (0.311)", "0.00 | 0.00 | 0.000 | 0.275", "0.25 | 0.40 | 0.023 | 0.157", "0.50 | 0.79 | 0.091 | 0.070", "0.75 | 1.19 | 0.201 | 0.018", "1.00 | 1.59 | 0.351 | 0.000", "1.70 | 2.70 | 0.982 | 0.148", "2.41 | 3.81 | 1.922 | 0.619", "3.08 | 4.88 | 3.143 | 1.424", "3.74 | 5.93 | 4.712 | 2.622"]}, "host_crystal": {"primitive_cell_Å": ["0.0000 1.7799 -1.7799", "-1.7799 -1.7799 0.0000", "0.0000 1.7799 1.7799"], "supercell_matrix": [[-3, 0, 3], [-3, 0, -3], [-3, -6, -3]], "nearest_image_Å": 10.7, "means_over_directions_in_r²SCAN": {"optical_permittivity": 5.78, "static_permittivity": 5.78}, "masses_of_one_band_and_valley_in_HSE06": {"electron": {"density_of_states": 0.48, "harmonic_mean": 0.37}, "hole": {"density_of_states": 0.61, "harmonic_mean": 0.33}}}, "notes_on_the_results": {"notes_with_values_in_HSE06_unless_they_name_another_method": ["In r²SCAN the level lies outside the gap, so one of the two charges would give up its carrier to a band.", "In r²SCAN the curves leave out one or more points at or between the minima, from where the energy or slope breaks from their trend, so barriers beyond that are less sure."]}, "run_times": ["HSE06 relaxation and search for lower electronic states in our DFT code, 3 runs (216 atoms): 19 to 24 s each on one H200.", "HSE06 in our DFT code: both charges' relaxations, the points of both curves, and the searches for lower electronic states (216 atoms): 231 s on one H200.", "HSE06 relaxation of the perfect supercell, and band edges in the primitive cell, in our DFT code (216 atoms): 9 s on one H200.", "HSE06 electron–phonon couplings with the band edges in our DFT code (216 atoms): 97 s on one H200.", "DD-r²SCAN in our DFT code: both charges' relaxations, the points of both curves, and the searches for lower electronic states (216 atoms): 248 s on one H200.", "DD-r²SCAN relaxation of the perfect supercell, and band edges in the primitive cell, in our DFT code (216 atoms): 23 s on one H200.", "HISS in our DFT code: both charges' relaxations, the points of both curves, and the searches for lower electronic states (216 atoms): 224 s on one H200.", "HISS relaxation of the perfect supercell, and band edges in the primitive cell, in our DFT code (216 atoms): 27 s on one H200.", "r²SCAN in our DFT code: both charges' relaxations, the points of both curves, and the searches for lower electronic states (216 atoms): 771 s on 32 vCPUs (AMD EPYC).", "r²SCAN relaxation of the perfect supercell, and band edges in the primitive cell, in our DFT code (216 atoms): 22 s on 32 vCPUs (AMD EPYC)."]}